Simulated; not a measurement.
{"formula": "CaMnB4", "space_group": "Cmmm", "property": "magnetic moments under pressure", "method": {"name": "r²SCAN, from cells of slightly less and more volume with the shape and atoms relaxed, at 0 K", "program": "dft", "known_error": "In our tests of r²SCAN on three strongly magnetic metals, the net moment's fall with pressure was within 12% of the measured one in two of them, but three times too small in YFe₂, and in 29 crystals whose d ln m/d ln V was 1 or more, another meta-GGA found no magnetic order in half, and typically differed by a factor of two in the rest."}, "notes": ["The remaining notes are on the crystal's structure and ground state.", "r²SCAN can give a metal moments that are too large, or that the real one lacks, and can choose the wrong order."], "values": {"log_moment_slope_with_log_volume": 2.1, "hydrostatic_bulk_modulus_GPa": 165}, "structure": {"cell": {"a": 7.324, "b": 9.409, "c": 3.365}, "sites": [["Ca", "4i", 0, 0.1971, 0], ["Mn", "4g", 0.3295, 0, 0], ["B", "4h", 0.1305, 0, 0.5], ["B", "4j", 0, 0.4091, 0.5], ["B", "8q", 0.2213, 0.3439, 0.5]], "relaxed_in": "r²SCAN", "starting_structure": "a calculated one, made by putting other elements into a structure from the Materials Project or the Crystallography Open Database and relaxing it with the learned potential PET-OMat"}, "ground_state": {"method": "r²SCAN", "program": "dft", "energy_above_hull_meV_per_atom": 12, "magnetic_order": "antiferromagnetic"}, "notes_on_the_results": {"notes": ["With 2% less and more volume (steps of 0.02 in ln V), and the shape and atoms relaxed, in the same magnetic order, the pressure changes by +3.48 and −3.12 GPa, which is a bulk modulus of 165 GPa. Each 1% of volume changes a by 0.30%, b by 0.28% and c by 0.42%.", "The integral of the spin density's size, which is 0.44 μB per atom, changes by −3.90% when squeezed and by +4.51% when stretched, so d ln m/d ln V is 2.10."]}, "run_times": {"this_property": ["r²SCAN relaxation in a fixed cell, 6 runs (12 atoms, 784 k-points, spin-polarised): from 28 s (3 steps) to 51 s (4 steps) on 16 vCPUs, summing to 4.2 min."]}}